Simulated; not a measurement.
{"defect": "Al in place of Si", "place": "1.1 Å into the amorphous SiO₂ from interface 2, Si₃N₄ under SiO₂", "stack": "SiO₂ on Si₃N₄", "series": ["an impurity on one Si site of amorphous SiO₂ (at atom Si153) in a stack of SiO₂ on Si₃N₄, by its element"], "model": "The clean cell has 264 atoms and is 11.3 × 11.3 Å in the plane. It repeats 14 Å of amorphous Si₃N₄ and 12 Å of amorphous SiO₂, with no vacuum. The two glasses are one small, fully bonded network, of about 2.8 g/cm³ in the nitride and 2.3 in the oxide. 7% of the nitride's atoms are H, which its band edges and permittivity leave out. The cell is one of 48 networks that were annealed by switching bonds under a model of springs, with 11 H atoms on chosen sorts of site. The learned potential PET-MAD relaxed the lowest, and r²SCAN chose among eight for a low energy, a clean gap and a usual density. The cell was aged until 47 anneals and pushes with PET-MAD proposed nothing that r²SCAN put 0.01 eV lower. r²SCAN then relaxed its atoms and its period. A real interface has many local structures, and this is only one.", "method": "Plane-wave PAW DFT in our DFT code, with waves that fade out about a cutoff of 510 eV and end at 561, the one k-point (¼, ¼, ¼) and 0.01 eV of Gaussian smearing. The meta-GGA r²SCAN and the screened hybrid HSE06 each relaxed all the atoms, at a fixed lattice. The learned potential PET-MAD, which knows no charge, relaxed 48 starts near this site and proposed 12 forms. Rough neutral single points, and then the relaxed states' orbitals, suggested which charges could be stable with the Fermi level between about -1.6 and 5.1 eV on HSE06's scale below. No charge past ±4 was tried, nor past ±2 in a cell that differs from the clean one only by an O atom or an added H. r²SCAN relaxed the likeliest forms, and some that were built by rule, with the charge 0 or −1. In each charge that it held, it also relaxed any new form among the lowest two that another learned potential found from those forms and 32 or more distortions. That search had two rounds, whose starts and forms are counted together, repeats included. The second had more and other distortions, and handed up to twice as many forms to r²SCAN. HSE06 relaxed the lowest of them and further starts, with the charge +1, 0 or −1. Each charge's lowest state was then solved again, in every functional, with a free spin and a search for lower electronic states. A charge counts only if it stays at the defect. Its periodic images are removed by this study's own solution of Komsa and Pasquarello's model, with a Gaussian charge and a fitted dipole between layers of calculated permittivity, lined up at the far atoms. As a check, HSE06 relaxed each state again in a cell of twice the area, without that search. A layer's band edges are calculated apart, in the same functional on a k-mesh, and lined up by the potential at its inner atoms. They are the bulk material's, and lack a thin layer's confinement, though a monolayer's are those of the lone sheet. A crystal's have r²SCAN's shift from spin–orbit coupling, which nothing else has, and a glass's lie in the tails of its bands. No energy has vibrations or temperature.", "known_errors": "Against 10 measured levels of dangling bonds at Si and SiC under SiO₂, HSE06 was 0.58 eV off on average (28% of the gap). That failed our check, as it did no better between like cases than predicting no change. On Si its +1/0 levels were on average 0.31 eV too low (28%), and its 0/−1 levels 0.13 eV too high (12%). On SiC those of a C adatom over a second-layer C, which may not be the measured centre, were 2.01 eV too high (62%). Against 46 measured levels of main-group defects in bulk crystals, placed in the middle of such stacks' channels, HSE06 gave a value for 43, and was 0.13 eV off on average (7% of the gap). That missed our marks, but beat predicting no change between like cases. Against 24 measured levels of transition metals placed likewise, HSE06 was 0.18 eV off on average (13% of the gap). That passed our check. Against 9 measured levels in insulators, which are less surely assigned, HSE06 gave a value for 7, and was 0.54 eV off on average (8% of the insulator's calculated gap), mostly too low. That missed our marks, but beat predicting no change between like cases. Against 36 measured valence offsets at insulators, HSE06 was 0.73 eV off on average (36% of their size), mostly too low. That missed our marks, but beat predicting no change between like cases. HSE06's isotropic hyperfine couplings were a median of 22% from 9 measured ones. That missed our marks, but beat predicting no change between like cases. This stack's HSE06 barrier for holes from amorphous Si₃N₄ into amorphous SiO₂, as a mean over its interfaces, is 0.28 eV (11%) under one laboratory's measurement. At the nitride's K centre (a dangling bond on Si with three N behind it), HSE06 had the neutral's spin on that Si, as measured, at 6 of 6 sites, and the measured negative U at 2 of 6 sites (with no value at 1). The mean of its two levels was 1.22 eV too low (27% of the gap). This is no independent check. A 4×4 k-mesh moved r²SCAN's formation energies of seven defects by up to 0.03 eV (about 1%) in a stack on Si that is 12 Å wide, and a Si vacancy's by 0.18 eV (about 5%) in one of 11 Å. The search for forms had one round unless the method says two, and it can miss a lower one, above all in a glass. After one round, a harder search put some charge over 0.1 eV lower in r²SCAN in 18 of 70 random defects, by 0.55 eV on average (19% of those formation energies) and up to 1.3. After two, a third round did so in 8 of 50 others, by 0.47 eV on average (23% of those formation energies) and up to 1.0. A state with fewer than two unpaired electrons had our DFT code's light search for lower electronic states, and its standard one lowered none of 180 such states. In 139 defects, VASP's r²SCAN levels on the same structures differed by 0.02 eV on average (0.8% of the first layer's HSE06 gap).", "notes": ["The defect may have further levels in its own layer's wider gap, since a charge whose orbital lies in the bands of amorphous Si₃N₄ can't be kept on it here."], "conventions": "Edges, levels and orbitals count from each functional's own valence edge of amorphous Si₃N₄, where that layer comes nearest to the defect. A formation energy has the Fermi level there, and exchanges atoms with fcc Al and Si. A solid element has its r²SCAN structure, a dense k-mesh, and no spin unless it's Cr, Mn, Fe, Co or Ni. A hybrid's energy for a metal is a doubtful zero, as the program often warned there of an unstable state, and its search lowered Co and Ni by 0.1 to 0.3 eV an atom. Atoms keep their numbers in the clean stack. The near atoms' places count from the defect's centre, with z across the layers. Each is at its periodic image nearest that, so a bond may cross the cell's edge. An IAO charge is an atom's charge in our DFT code's intrinsic atomic orbitals. A distortion includes any shift of whole layers against each other, which so small a cell can exaggerate.", "the_site_in_the_clean_stack_in_HSE06": {"atoms": [{"atom": "Si153", "bonds_angstrom": ["O 1.621", "O 1.631", "O 1.643", "N 1.709"], "bond_angles_degrees": [95.8, 98.7, 106.1, 113.4, 114.9, 128.6], "iao_charge": 1.75}]}, "band_edges_eV": {"HSE06": {"amorphous Si₃N₄": {"valence": 0.0, "conduction": 4.44}, "amorphous SiO₂": {"valence": -2.34, "conduction": 5.14}}, "HISS": {"amorphous Si₃N₄": {"valence": 0.0, "conduction": 5.27}, "amorphous SiO₂": {"valence": -2.55, "conduction": 5.99}}, "TASK": {"amorphous Si₃N₄": {"valence": 0.0, "conduction": 4.51}, "amorphous SiO₂": {"valence": -2.29, "conduction": 6.21}}, "r²SCAN": {"amorphous Si₃N₄": {"valence": 0.0, "conduction": 3.55}, "amorphous SiO₂": {"valence": -2.11, "conduction": 4.25}}}, "lowest held charges as the Fermi level rises through the gap of amorphous Si₃N₄": {"HSE06": ["0", "−1"], "HISS": ["0", "−1"], "TASK": ["−1"], "r²SCAN": ["−1"]}, "charge_transition_levels": [{"charges": "0/−1", "eV": {"HSE06": 0.17, "HISS": 0.57, "TASK": -0.36}, "against amorphous Si₃N₄": {"in the gap": ["HSE06", "HISS"], "under the valence edge": ["TASK"]}, "in_HSE06": {"both_charges_can_be_the_lowest": true, "mass_weighted_distortion_angstrom_root_u": 1.9, "from the edges of amorphous Si₃N₄, eV": {"over_valence": 0.17, "under_conduction": 4.28}, "from the edges of amorphous SiO₂, eV": {"over_valence": 2.5, "under_conduction": 4.97}, "at the fixed atoms of charge 0": {"vertical_level_eV": 1.22, "relaxation_energy_eV": 1.05}, "eV in a cell of twice the area": 0.16}}], "charge_states": [{"charge": "0", "formation_energy_eV": {"HSE06": 1.54, "HISS": 1.62}, "in_HSE06": {"net_spin_moment_mu_B": 1, "atoms": [{"atom": "Al265", "bonds_angstrom": {"O192": 1.714, "O231": 1.724, "O238": 1.745, "N20": 1.951}, "bond_angles_degrees": [87.0, 97.1, 105.6, 107.8, 109.6, 146.5], "iao_charge": 1.33}, {"atom": "N20", "bonds_angstrom": {"Si177": 1.712, "Si179": 1.724, "Al265": 1.951}, "bond_angles_degrees": [109.0, 122.3, 128.7], "iao_charge": -0.78, "iao_charge_in_the_clean_stack": -1.15}], "new_bonds_angstrom": {"N20–Al265": 1.95, "O192–Al265": 1.71, "O231–Al265": 1.72, "O238–Al265": 1.75}, "largest_move_of_a_host_atom_angstrom": {"within 5 Å": 0.27, "beyond": 0.16}, "hirshfeld_spins": {"N20": 0.6, "N57": 0.1}, "hyperfine_couplings_MHz": [{"atom": "N20", "isotope": "N-14", "isotropic": 22.8, "principal_values": [-12.5, -12.2, 93.2]}, {"atom": "N57", "isotope": "N-14", "isotropic": 19.9, "principal_values": [13.5, 13.6, 32.5]}, {"atom": "Si177", "isotope": "Si-29", "isotropic": 29.8, "principal_values": [28.8, 29.6, 31.1]}, {"atom": "O238", "isotope": "O-17", "isotropic": -4.3, "principal_values": [-28.4, 7.6, 7.8]}], "localised_orbitals": [{"eV": 0.66, "spin": "down", "filling": 0.0, "share_on_the_near_atoms": 0.75, "largest_shares": {"N20": 0.59, "N57": 0.1}}], "included_correction_for_periodic_images_eV": 0.0, "near_atoms_angstrom": {"Al265": [0.0, 0.0, 0.0], "O192": [0.9, -1.26, 0.73], "O231": [-1.29, -0.98, -0.6], "O238": [1.09, 1.32, -0.32], "N20": [-0.79, 1.13, 1.38], "O204": [1.34, -0.87, -2.29], "Si180": [2.15, 1.79, 0.79], "Si112": [0.97, -1.53, 2.28], "Si137": [-1.27, -2.6, -0.7], "O228": [-1.32, 2.79, -0.56], "O261": [2.48, 0.59, 1.84], "Si179": [-1.51, 2.65, 1.02], "Si177": [-0.94, 0.82, 3.06], "N41": [0.23, -0.38, 3.34], "O223": [0.01, -3.06, -1.57], "Si160": [0.52, -2.2, -2.81], "O240": [-1.28, 1.01, -3.4]}}, "change of HSE06's formation energy in a cell of twice the area, eV": 0.0}, {"charge": "−1", "formation_energy_eV": {"HSE06": 1.7, "HISS": 2.19, "r²SCAN": 0.91}, "in_HSE06": {"net_spin_moment_mu_B": 0, "atoms": [{"atom": "Al265", "bonds_angstrom": {"O192": 1.736, "O231": 1.747, "O238": 1.764, "N20": 1.847}, "bond_angles_degrees": [93.2, 93.7, 106.5, 111.6, 112.7, 138.6], "iao_charge": 1.31}], "new_bonds_angstrom": {"N20–Al265": 1.85, "O192–Al265": 1.74, "O231–Al265": 1.75, "O238–Al265": 1.76}, "largest_move_of_a_host_atom_angstrom": {"within 5 Å": 0.22, "beyond": 0.09}, "included_correction_for_periodic_images_eV": 0.15, "near_atoms_angstrom": {"Al265": [-0.02, 0.08, 0.08], "O231": [-1.24, -0.94, -0.65], "O192": [0.86, -1.26, 0.75], "O238": [1.18, 1.27, -0.42], "N20": [-0.71, 1.17, 1.4], "O204": [1.42, -0.91, -2.33], "Si180": [2.14, 1.79, 0.74], "Si112": [0.95, -1.52, 2.29], "Si137": [-1.21, -2.56, -0.69], "O228": [-1.32, 2.79, -0.55], "O261": [2.48, 0.6, 1.83], "Si179": [-1.46, 2.59, 1.05], "Si177": [-0.97, 0.79, 2.98], "N41": [0.21, -0.4, 3.35], "O223": [0.04, -3.06, -1.58], "Si160": [0.56, -2.21, -2.81], "O240": [-1.26, 1.01, -3.41]}}, "change of HSE06's formation energy in a cell of twice the area, eV": 0.0}], "to_add_to_HSE06's_formation_energies_eV": {"with Si from amorphous SiO₂ that is in equilibrium with the element O": -8.58}, "charges_tried_and_not_held": {"HSE06": {"+1": "the charge or a change of bonds went elsewhere in the stack"}, "r²SCAN": {"0": "a hole lay in the stack's own filled states, wholly or in part"}}, "agreement_of_the_functionals": {"formation_energies_of_one_sign": "2 of 2"}, "run_times": ["r²SCAN relaxation in our DFT code (264 atoms): 37 s on 16 vCPUs (AMD EPYC).", "search of the defect's forms with the learned potential PET-MAD, 2 runs (264 atoms): 209 to 281 s each on 16 vCPUs (AMD EPYC, Intel Xeon).", "r²SCAN single point with a search for lower states in our DFT code (264 atoms): 89 s on 16 vCPUs (AMD EPYC).", "r²SCAN rough single points on the proposed forms in our DFT code, 4 runs (264 atoms): 52 to 193 s each on 16 vCPUs (AMD EPYC 9755, Intel Xeon 6975P-C).", "r²SCAN relaxation in our DFT code, 6 runs (264 atoms): 10 to 22 s each on one H100.", "relaxations with a learned potential, and not DFT, 2 runs (264 atoms): 7 to 15 s each on one shared H100.", "r²SCAN single point with a search for lower states in our DFT code (264 atoms): 10 s on one H100.", "HSE06 relaxation in our DFT code (264 atoms): 22 s on one H200.", "HSE06 single point with a search for lower states in our DFT code (264 atoms): 29 s on one H200.", "HSE06 relaxation in our DFT code, 5 runs (264 to 528 atoms): 14 to 59 s each on one H100.", "HSE06 single point with a search for lower states in our DFT code, 3 runs (264 atoms): 29 to 36 s each on one H100.", "HISS single point with a search for lower states in our DFT code, 2 runs (264 atoms): 51 to 70 s each on one H100.", "HISS single point with a search for lower states in our DFT code (264 atoms): 62 s on one H200.", "TASK single point with a search for lower states in our DFT code, 2 runs (264 atoms): 15 s each on one H100.", "TASK single point with a search for lower states in our DFT code (264 atoms): 92 s on 16 vCPUs (AMD EPYC).", "HSE06 relaxation in our DFT code (528 atoms): 490 s on 60 vCPUs (Intel Xeon)."]}